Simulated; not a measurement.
{"formula": "CsCuS", "space_group": "Pnma", "property": "relaxed structure and formation energy", "method": {"name": "r²SCAN+rVV10", "program": "dft"}, "notes": ["A learned potential took the relaxation's first steps, and DFT finished it. No distortion of lower symmetry was looked for, except any that an order of spins or orbitals brings, so the crystal may be unstable against one.", "The hull is built from a list of measured and predicted phases of these elements, in the same method. Most of those were relaxed by a learned potential and then loosely by DFT, which in a few left the potential's cell as it was.", "In our tests the cohesive energies of 22 transition metals missed by 0.4 eV per atom on average, and a compound carries its elements' errors in proportion.", "The formation energy is relative to bcc Cs, fcc Cu and orthorhombic S₈.", "r²SCAN+rVV10 puts Cu's and Ag's filled d levels too high, so such a compound's gap is typically 0.6 to 1.1 eV too narrow, and can close."], "caution": "Some of these results are doubtful; see the notes after them.", "structure": {"cell": {"a": 10.029, "b": 5.019, "c": 7.788}, "sites": [["Cs", "4c", 0.1736, 0.25, 0.3696], ["Cu", "4a", 0, 0, 0], ["S", "4c", 0.567, 0.25, 0.7057]], "relaxed_in": "r²SCAN+rVV10", "before_relaxation": {"source": "a calculated one, made by putting other elements into a structure from the Materials Project or the Crystallography Open Database and relaxing it with the learned potential PET-OMat", "space_group": "Pnma", "cell": {"a": 11.667, "b": 5.612, "c": 6.764}, "sites": [["Cs", "4c", 0.1586, 0.25, 0.4646], ["Cu", "4a", 0, 0, 0], ["S", "4c", 0.4255, 0.25, 0.7048]]}}, "values": {"formation_energy_eV_per_atom": -0.889, "energy_above_hull_meV_per_atom": 0, "cohesive_energy_eV_per_atom": 3.55, "band_gap_eV": 1.61, "gap_is_direct": true, "least_direct_gap_eV": 1.61, "density_g_per_cm3": 3.87, "volume_Å3_per_atom": 32.67, "magnetic_order": "none", "dimensions_of_bonding": 3, "is_polar": false, "nearest_neighbours_Å": {"Cu–S": 2.14, "Cs–S": 3.48}, "neighbours": {"Cs": "5 S (1 at 3.48, 2 at 3.66 and 2 at 3.71 Å) and 4 Cu (2 at 3.59 and 2 at 3.65 Å)", "Cu": "2 S at 2.14 Å (180° apart) and 2 Cu at 2.51 Å", "S": "2 Cu at 2.14 Å (72° apart) and 5 Cs (1 at 3.48, 2 at 3.66 and 2 at 3.71 Å)"}, "lowest_mixture_of_other_formulas": [{"formula": "Cs3Cu4S4", "space_group": "Pbam", "share_of_atoms": 0.611, "formation_energy_eV_per_atom": -0.811, "structure_is_by_analogy": true}, {"formula": "Cs3CuS2", "space_group": "R-3c", "share_of_atoms": 0.333, "formation_energy_eV_per_atom": -1.098, "structure_is_by_analogy": true}, {"formula": "Cu", "share_of_atoms": 0.056}], "energy_above_that_mixture_meV_per_atom": -27}, "notes_on_the_results": {"notes": ["The crystal's relaxation moved far from the starting structure.", "Another structure of this formula, one from Alexandria in space group Cmcm, lies 3 meV per atom below the crystal, which counts as a tie, and has nearly the same volume.", "No moments survive from a start with parallel spins.", "The band gap is direct, at Γ."], "on_the_method": {"known_error": "On compounds with a large volume per atom in our tests, it missed measured formation enthalpies by 0.06 eV per atom and volumes by 1.7% on average. Its competing phases and elements may have used any of our builds. Put on one zero, their energies agreed within 0.13 meV per atom in nine of ten, but about one magnetic run in fifty ended in another state."}}, "run_times": {"relaxation_and_ground_state": ["r²SCAN+rVV10 single point, 2 runs (12 atoms): 20 s (24 k-points, spin-polarised) and 23 s (96 k-points) on 4 vCPUs (Intel Xeon).", "r²SCAN+rVV10 relaxation (12 atoms, 24 k-points, 15 steps): 46 s on 4 vCPUs (Intel Xeon).", "r²SCAN+rVV10 relaxation (12 atoms, 45 k-points, 4 steps): 11 s on 16 vCPUs (Intel Xeon).", "r²SCAN+rVV10 single point with band energies (12 atoms, 45 k-points, bands at 63 k-points): 5 s on 16 vCPUs (AMD EPYC).", "r²SCAN+rVV10 single point with band energies (12 atoms, 45 k-points, bands at 4 k-points): 13 s on 4 vCPUs (Intel Xeon).", "Together these used 11 vCPU-minutes."]}}